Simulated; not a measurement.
{"formula": "Sc2O3", "space_group": "Ia-3", "property": "a dopant's or impurity's charge states, levels and formation energy", "of": {"defect": "interstitial Li"}, "series": ["Guests between the atoms in Sc2O3 (Ia-3)", "Li between the atoms in different crystals"], "results": {"r²SCAN": {"method": {"name": "r²SCAN supercell at one k-point, searched from several starting structures in PBEsol, corrected for its size, and set against HSE06's band edges, with the energies of the states that are stable or nearly so from a larger supercell of 160 atoms", "program": "VASP 6.6.1 for the supercells and the alignment of the band edges, and our DFT code for the host's permittivities, gap in HSE06 and competing phases, with our own scripts for the search, the relaxations and the size correction", "known_error": "As it's run here, against 10 measured levels of interstitials (all in Si or Ge), this method was 0.08 eV off on average, or 7% of the gap (18% at worst), where guessing mid-gap is 27% off. Any that it didn't find in the gap (2) count as at its edge. That passed our mark. The tests of the method as it's run here weren't blind: the calculation, and our rules for which values count, were refined after results on those cases had been seen, though nothing was fitted to them. Formation energies were checked only for 8 interstitial 3d metals in Si, and were 0.43 eV (16%) from measured ones on average, and mostly too low.", "formation_energies": "They are VASP's, all lowered by 0.06 eV, which is our DFT code's difference from it on single points at a charge of +1, each with its own elements. That is because VASP's PAW files here are lighter."}, "values": {"host_band_gap_in_HSE06_eV": 5.69, "stable_charges": [1], "further_charges_may_be_stable": true, "transition_levels": [], "formation_energy_with_fermi_level_at_valence_band_top_eV": {"+1": -3.45}, "formation_energy_with_fermi_level_in_mid_gap_eV": -0.6, "growth_for_these_energies": {"favours_the_defect": "most", "chemical_potentials_from_elements_at_0_K_eV": {"Li": -0.13}, "in_equilibrium_with": ["solid Sc₂O from OQMD", "solid LiScO₂ from the Materials Project"]}}, "bader_charges": {"method": "Bader's partition of r²SCAN's density in our DFT code, on VASP's structures and spins, in units of e. They are usually much smaller than formal charges.", "by_the_cell's_charge": {"+1": {"guest": 0.86, "nearest_neighbours": [{"element": "O", "count": 4, "mean_charge": -1.44, "in_the_perfect_crystal": -1.4}]}, "−1": {"guest": 0.88, "nearest_neighbours": [{"element": "Sc", "count": 1, "mean_charge": 1.48, "in_the_perfect_crystal": 2.1}, {"element": "O", "count": 6, "mean_charge": -1.44, "in_the_perfect_crystal": -1.4}]}, "−2": {"guest": 0.88, "nearest_neighbours": [{"element": "O", "count": 6, "mean_charge": -1.45, "in_the_perfect_crystal": -1.4}]}, "−3": {"guest": 0.88, "nearest_neighbours": [{"element": "O", "count": 5, "mean_charge": -1.45, "in_the_perfect_crystal": -1.4}]}}}, "second_code": {"method": "Our DFT code repeated the stable states in r²SCAN as single points on VASP's structures and spins, with its own PAW files and its own energies of the elements. It then searched each for a lower electronic state, with the spin free and the atoms held. The structures, the band edges, any change in a larger supercell and any hydrogen-like estimate are taken from the first calculation, so those aren't checked.", "formation_energy_from_the_elements_in_mid_gap": {"VASP_eV": -0.67, "dft_eV": -0.73, "difference_as_percent": -8.8}, "search_by_charge": {"+1": "It found no state more than 0.05 eV lower.", "−1": "It found no state more than 0.05 eV lower.", "−2": "It found no state more than 0.05 eV lower.", "−3": "It found no state more than 0.05 eV lower."}}}, "HSE06": {"method": {"name": "HSE06 supercell at one k-point, with the atoms relaxed from where r²SCAN left them after a search in PBEsol, and corrected for its size, with r²SCAN's changes of energy in a larger supercell of 160 atoms", "program": "Our DFT code, after the semilocal runs in VASP 6.6.1, with our own scripts for the search, the relaxations and the size correction", "known_error": "As it's run here, against 9 measured levels of interstitials (all in Si or Ge), this method was 0.13 eV off on average, or 12% of the gap (28% at worst), where guessing mid-gap is 26% off. Any that it didn't find in the gap (2) count as at its edge. That missed our pass mark, since it lacked over a fifth of the levels. It gave no value for 1 more. The tests of the method as it's run here weren't blind: the calculation, and our rules for which values count, were refined after results on those cases had been seen, though nothing was fitted to them."}, "values": {"host_band_gap_eV": 5.71, "stable_charges": [1, 0], "further_charges_may_be_stable": true, "transition_levels": [{"charges": "+1/0", "above_valence_band_eV": 5.45, "below_conduction_band_eV": 0.27}], "capture_of_a_carrier": {"charge_before": 0, "captures": "hole", "zero_phonon_line_eV": 5.45, "relaxation_energy_eV": 1.18, "mean_phonon_energy_meV": 61, "huang_rhys_factor": 19.4, "classical_barrier_to_nonradiative_capture_eV": 3.85, "emission_peak_if_radiative_eV": 4.26, "emission_width_at_300_K_eV": 0.7}}}, "DD-RSH-CAM": {"method": {"name": "DD-RSH-CAM supercell at one k-point, with the atoms relaxed from where r²SCAN left them after a search in PBEsol, and corrected for its size, with r²SCAN's changes of energy in a larger supercell of 160 atoms", "program": "Our DFT code, after the semilocal runs in VASP 6.6.1, with our own scripts for the search, the relaxations and the size correction", "known_error": "As it's run here, against 9 measured levels of interstitials (all in Si or Ge), this method was 0.23 eV off on average, or 20% of the gap (54% at worst), and mostly too high, where guessing mid-gap is 26% off. Any that it didn't find in the gap (2) count as at its edge. That missed our pass mark, since it lacked over a fifth of the levels. It gave no value for 1 more. The tests of the method as it's run here weren't blind: the calculation, and our rules for which values count, were refined after results on those cases had been seen, though nothing was fitted to them."}, "values": {"host_band_gap_eV": 7.28, "stable_charges": [1, 0], "further_charges_may_be_stable": true, "transition_levels": [{"charges": "+1/0", "above_valence_band_eV": 6.44, "below_conduction_band_eV": 0.84}], "capture_of_a_carrier": {"charge_before": 0, "captures": "hole", "zero_phonon_line_eV": 6.44, "relaxation_energy_eV": 1.33, "mean_phonon_energy_meV": 63, "huang_rhys_factor": 21.2, "classical_barrier_to_nonradiative_capture_eV": 4.92, "emission_peak_if_radiative_eV": 5.11, "emission_width_at_300_K_eV": 0.74}}}}, "agreement": "The functionals r²SCAN, HSE06 and DD-RSH-CAM agree that this defect can turn positive (a donor level), but not on its charges: in r²SCAN it is stable at a charge of +1; in HSE06 and DD-RSH-CAM at +1 and 0. A level counts here however deep it is, and needn't dope the crystal. In r²SCAN a state at a disputed charge isn't counted, so that difference may not be real. Further charges may be stable in each. The one level that can be compared is (+1/0): HSE06 and DD-RSH-CAM put it 95% and 88% of the way up their gaps, and differ by 7% of the gap. These results aren't independent: the hybrids start from r²SCAN's structures and spins, or from each other's, and try no other charge, and r²SCAN takes HSE06's band edges.", "formation_energy_from_the_elements_in_mid_gap": {"about": "The guest comes from its element at 0 K, and any atom that it replaces returns to its own, so no compound limits their chemical potentials. The Fermi level is in the middle of HSE06's gap, and each method has its own lowest charge there. The elements have r²SCAN's structures and magnetic orders in each method, but for weak moments and moves worth under 0.05 eV, and any change that r²SCAN found in a larger supercell is added in each. Unless it's noted otherwise, the r²SCAN and rev-vdW-DF2 values are VASP's, shifted by our DFT code's difference from it on single points in r²SCAN. The HSE06 value comes from the same code and supercells as its levels, with no dispersion forces. The rev-vdW-DF2 value comes from single points in VASP on r²SCAN's structures and spins, at each charge within 0.5 eV of the lowest in r²SCAN. HSE06's and rev-vdW-DF2's formation energies haven't been checked against measurements.", "r²SCAN": {"program": "VASP, shifted towards our DFT code", "charge": 1, "energy_eV": -0.73}, "HSE06": {"program": "our DFT code", "charge": 1, "energy_eV": -0.77, "by_charge_with_fermi_level_at_valence_band_top_eV": {"+1": -3.63, "0": 1.82}}, "rev-vdW-DF2": {"program": "VASP, shifted towards our DFT code", "charge": 1, "energy_eV": -0.62}, "agreement": {"on_the_sign": "they agree", "spread_eV": 0.15, "spread_as_percent_of_the_mean_size": 21}}, "explaining_quantities": {"about": "These are for the first supercell, and the charges that came out stable, except those whose energy is only an estimate. Each functional relaxes from the last one's structure, and stops once it's predicted to gain under 8 meV more (16 in r²SCAN, after its first step), so distances may be a few hundredths of an Å off its own minimum, or still the last one's. One k-point can split bonds that should be equal, by as much as 6% for a soft centre in a narrow gap, and so a splitting of that size doesn't show a real distortion. A guest's move off its site may be false too. Orbitals are Kohn–Sham ones at the supercell's one k-point, which misses the band edges, and count from that functional's own valence-band top with no correction for the cell's charge, so they aren't transition levels. The nearest atoms needn't all be bonded.", "host_band_edges_on_r²SCAN's_structure_with_the_mean_potentials_aligned": {"r²SCAN": {"valence_band_top_eV": 0.0, "conduction_band_bottom_eV": 4.45}, "HSE06": {"valence_band_top_eV": -0.68, "conduction_band_bottom_eV": 5.02}}, "host_static_permittivity_in_r²SCAN_principal_values": [15.6, 15.6, 15.6], "r²SCAN": {"moments_and_shares": "within VASP's atomic spheres", "by_charge": {"+1": {"no_atom_moved_in_this_functional": true, "nearest_atoms_Å": {"O": [1.78, 1.78, 2.02, 2.02]}, "largest_move_of_a_host_atom_Å": 0.14, "the_cell's_moment_μB": 0, "highest_filled_orbital": {"eV": -0.1, "percent_on_the_guest": 0}, "lowest_empty_orbital": {"eV": 4.62, "percent_on_the_guest": 0}}, "-1": {"is_settled": false, "nearest_atoms_Å": {"O": [2.0, 2.0, 2.01, 2.34, 2.35, 2.35], "Sc": [2.4]}, "largest_move_of_a_host_atom_Å": 0.52, "the_cell's_moment_μB": 0, "highest_filled_orbital": {"eV": 3.82, "percent_on_the_guest": 0}, "lowest_empty_orbital": {"eV": 4.62, "percent_on_the_guest": 0}}, "-2": {"is_settled": false, "nearest_atoms_Å": {"O": [1.93, 2.02, 2.1, 2.23, 2.31, 2.36]}, "largest_move_of_a_host_atom_Å": 0.5, "the_cell's_moment_μB": 1, "moment_on_the_guest_μB": 0.0, "highest_filled_orbital": {"eV": 3.8, "percent_on_the_guest": 0}, "lowest_empty_orbital": {"eV": 4.61, "percent_on_the_guest": 0}}, "-3": {"is_settled": false, "nearest_atoms_Å": {"O": [1.91, 2.02, 2.12, 2.23, 2.29, 2.34]}, "largest_move_of_a_host_atom_Å": 0.49, "the_cell's_moment_μB": 0, "highest_filled_orbital": {"eV": 3.83, "percent_on_the_guest": 0}, "lowest_empty_orbital": {"eV": 4.65, "percent_on_the_guest": 0}}}}, "HSE06": {"moments_and_shares": "Hirshfeld's and Voronoi's, in our DFT code", "by_charge": {"+1": {"nearest_atoms_Å": {"O": [1.78, 1.78, 2.01, 2.02]}, "largest_move_of_a_host_atom_Å": 0.14, "the_cell's_moment_μB": 0, "highest_filled_orbital": {"eV": -0.11, "percent_on_the_guest": 0}, "lowest_empty_orbital": {"eV": 5.9, "percent_on_the_guest": 0}}, "0": {"nearest_atoms_Å": {"O": [1.76, 1.79, 1.99, 2.06]}, "largest_move_of_a_host_atom_Å": 0.28, "the_cell's_moment_μB": 1, "moment_on_the_guest_μB": 0.0, "highest_filled_orbital": {"eV": 4.47, "percent_on_the_guest": 0}, "lowest_empty_orbital": {"eV": 5.9, "percent_on_the_guest": 0}}, "-1": {"is_settled": false, "nearest_atoms_Å": {"O": [2.01, 2.01, 2.01, 2.35, 2.36, 2.36], "Sc": [2.4]}, "largest_move_of_a_host_atom_Å": 0.52, "the_cell's_moment_μB": 0, "highest_filled_orbital": {"eV": 4.33, "percent_on_the_guest": 1}, "lowest_empty_orbital": {"eV": 5.88, "percent_on_the_guest": 0}}, "-2": {"is_settled": false, "nearest_atoms_Å": {"O": [1.93, 2.02, 2.11, 2.24, 2.33, 2.37]}, "largest_move_of_a_host_atom_Å": 0.49, "the_cell's_moment_μB": 1, "moment_on_the_guest_μB": 0.01, "highest_filled_orbital": {"eV": 4.35, "percent_on_the_guest": 0}, "lowest_empty_orbital": {"eV": 5.86, "percent_on_the_guest": 1}}, "-3": {"is_settled": false, "nearest_atoms_Å": {"O": [1.9, 2.02, 2.13, 2.24, 2.3, 2.36]}, "largest_move_of_a_host_atom_Å": 0.48, "the_cell's_moment_μB": 0, "highest_filled_orbital": {"eV": 4.36, "percent_on_the_guest": 0}, "lowest_empty_orbital": {"eV": 5.91, "percent_on_the_guest": 0}}}}, "DD-RSH-CAM": {"moments_and_shares": "Hirshfeld's and Voronoi's, in our DFT code", "by_charge": {"+1": {"nearest_atoms_Å": {"O": [1.76, 1.76, 2.0, 2.01]}, "largest_move_of_a_host_atom_Å": 0.15, "the_cell's_moment_μB": 0, "highest_filled_orbital": {"eV": -0.12, "percent_on_the_guest": 0}, "lowest_empty_orbital": {"eV": 7.46, "percent_on_the_guest": 0}}, "0": {"nearest_atoms_Å": {"O": [1.76, 1.79, 1.99, 2.05]}, "largest_move_of_a_host_atom_Å": 0.28, "the_cell's_moment_μB": 1, "moment_on_the_guest_μB": 0.0, "highest_filled_orbital": {"eV": 5.0, "percent_on_the_guest": 0}, "lowest_empty_orbital": {"eV": 7.41, "percent_on_the_guest": 0}}, "-1": {"is_settled": false, "nearest_atoms_Å": {"O": [2.01, 2.01, 2.01, 2.37, 2.37, 2.37], "Sc": [2.39]}, "largest_move_of_a_host_atom_Å": 0.52, "the_cell's_moment_μB": 0, "highest_filled_orbital": {"eV": 4.89, "percent_on_the_guest": 1}, "lowest_empty_orbital": {"eV": 7.41, "percent_on_the_guest": 1}}, "-2": {"is_settled": false, "nearest_atoms_Å": {"O": [1.93, 2.02, 2.11, 2.25, 2.34, 2.39]}, "largest_move_of_a_host_atom_Å": 0.49, "the_cell's_moment_μB": 1, "moment_on_the_guest_μB": 0.01, "highest_filled_orbital": {"eV": 4.89, "percent_on_the_guest": 0}, "lowest_empty_orbital": {"eV": 7.27, "percent_on_the_guest": 1}}, "-3": {"is_settled": false, "nearest_atoms_Å": {"O": [1.89, 2.02, 2.14, 2.24, 2.32]}, "largest_move_of_a_host_atom_Å": 0.48, "the_cell's_moment_μB": 0, "highest_filled_orbital": {"eV": 4.96, "percent_on_the_guest": 0}, "lowest_empty_orbital": {"eV": 7.44, "percent_on_the_guest": 0}}}}}, "structure": {"host": {"relaxed_in": "r²SCAN", "relaxed_by": "our DFT code", "cell": {"a": 9.834}, "sites": [["Sc", "8a", 0, 0, 0], ["Sc", "24d", 0.2859, 0, 0.25], ["O", "48e", 0.0955, 0.1415, 0.6312]], "starting_structure": "a measured one from the Crystallography Open Database"}, "defect_in_r²SCAN": {"supercell_vectors_Å": [[0.0, 0.0, -9.834], [0.0, 9.834, 0.0], [9.834, 0.0, 0.0]], "the_16_nearest_atoms_from_the_guest_by_charge_Å": {"+1": [["O", 1.08, 0.93, 1.06], ["O", 1.08, -0.93, -1.06], ["O", -1.06, 1.3, -1.12], ["O", -1.07, -1.3, 1.12], ["Sc", -2.43, 0.01, 0.01], ["O", -1.61, -1.31, -1.51], ["O", -1.62, 1.3, 1.51], ["Sc", -0.24, -0.05, -2.57], ["Sc", -0.24, 0.05, 2.57], ["Sc", -0.23, -2.55, -0.37], ["Sc", -0.23, 2.55, 0.37], ["Sc", 2.68, 0.0, 0.0], ["O", 0.71, -3.53, 1.17], ["O", 0.71, 3.53, -1.17], ["O", 1.18, 1.28, -3.4], ["O", 1.17, -1.27, 3.4]], "-1, not settled": [["O", 0.17, -1.98, 0.26], ["O", 0.26, 0.17, -1.98], ["O", -1.98, 0.26, 0.17], ["O", 2.33, 0.21, -0.1], ["O", -0.1, 2.34, 0.2], ["O", 0.2, -0.1, 2.34], ["Sc", -1.39, -1.39, -1.39], ["Sc", 1.44, 1.77, -1.16], ["Sc", 1.77, -1.16, 1.45], ["Sc", -1.16, 1.45, 1.77], ["O", -0.06, -2.55, -2.42], ["O", -2.42, -0.05, -2.55], ["O", -2.56, -2.42, -0.05], ["Sc", 1.37, -3.19, -1.08], ["Sc", -1.08, 1.37, -3.19], ["Sc", -3.19, -1.08, 1.37]], "-2, not settled": [["O", 0.07, -1.93, 0.15], ["O", 0.17, 0.19, -2.0], ["O", -2.08, 0.27, 0.16], ["O", 2.22, 0.2, -0.11], ["O", 0.1, -0.05, 2.31], ["O", -0.19, 2.34, 0.19], ["Sc", -1.47, -1.37, -1.39], ["Sc", 1.36, 1.78, -1.18], ["Sc", 1.61, -1.27, 1.52], ["Sc", -1.26, 1.44, 1.75], ["O", -0.14, -2.55, -2.43], ["O", -2.63, -2.41, -0.05], ["O", -2.51, -0.04, -2.56], ["Sc", 1.27, -3.18, -1.09], ["Sc", -1.16, 1.37, -3.2], ["Sc", -3.29, -1.08, 1.36]], "-3, not settled": [["O", 0.06, -1.9, 0.1], ["O", 0.15, 0.18, -2.0], ["O", -2.09, 0.26, 0.15], ["O", 2.21, 0.21, -0.14], ["O", 0.09, -0.04, 2.29], ["O", -0.21, 2.33, 0.19], ["Sc", -1.48, -1.39, -1.38], ["Sc", 1.34, 1.77, -1.18], ["Sc", 1.53, -1.36, 1.57], ["Sc", -1.29, 1.42, 1.75], ["O", -0.16, -2.57, -2.43], ["O", -2.63, -2.43, -0.05], ["O", -2.53, -0.06, -2.56], ["Sc", 1.26, -3.19, -1.09], ["Sc", -1.18, 1.34, -3.21], ["O", 2.75, -2.51, 0.26]]}}}, "notes": {"on all the methods": ["Charges from +1 to −3 were calculated, in a supercell of 80 atoms whose images lie 9.8 Å apart. There, at one mean-value k-point, away from Γ, VASP relaxed 77 defect structures with PBEsol, and then, with r²SCAN, the best at each charge that the defect held. A relaxation stops, often at its first step in the second functional, once it is predicted to gain under 4 meV more in the first or 8 meV in the second (16 after its first step), and that gain is counted. One that runs out of steps may have up to 50 meV left. The size correction (after Kumagai and Oba) uses a static permittivity of 15.6. Of the structures in PBEsol, 60 began from random places, at charges of +1, 0, −1, −2 and −3, and 35 of these came to no usable end. Where PBEsol left other forms near the best there, the lowest few were relaxed in r²SCAN too. Last, three in PBEsol began from the best structure of a nearby charge. That stage found no clearly lower state that is counted. Since the first supercell's size can decide between close structures, one more of them, at a charge of −2, was relaxed in r²SCAN in a larger one too. That gave no usable energy.", "Only its likeliest places and some random ones were calculated, so a lower one may have been missed.", "A guest that takes a host atom's site, and leaves that atom between the others, can count as this defect too, but the search often misses such forms. The values aren't compared with those of the two as separate defects, which may cost less.", "Only the nearest neighbours are listed, so longer bonds may be left out.", "Every value leaves out spin–orbit coupling, which in r²SCAN hardly changes the host's gap.", "The host was relaxed with its symmetry kept. On a coarser k-mesh that both codes took, VASP's gap with the supercell's PAW files differs from our DFT code's in HSE06 by −0.010 eV (−0.2%), and in DD-RSH-CAM by +0.015 eV (+0.2%).", "DD-RSH-CAM's share of exact exchange comes from the electronic permittivity in r²SCAN, and wasn't made self-consistent. Fitted to the screening in the random-phase approximation on r²SCAN's bands, its inverse range is 1.45 Å⁻¹.", "The search can still miss a lower structure. In 91 settled defects of a random sample, twelve further random starting structures at each charge that they held lowered the least energy at some Fermi level by over 0.1 eV in 11, in r²SCAN's first supercell. The median of those falls was 0.4 eV (17% of the gap), and the largest 1.9 eV. Counting unstable charges too, 27 of 424 states fell by over 0.1 eV. This record's values include no such further random structures.", "To scale any error here, 0.1 eV is 1.8% of this crystal's gap in HSE06. The tests and other runs of ours that the methods' notes cite mostly used earlier builds of the programs."], "on r²SCAN": ["Aligned by the mean electrostatic potential, HSE06's valence-band top lies 0.68 eV below r²SCAN's, and its conduction-band bottom 0.57 eV above r²SCAN's, whose gap is 4.45 eV with the supercell's settings. Unless it is said below, a deep level stays put while those edges move, so its depth changes by that edge's shift.", "With r²SCAN, VASP also relaxed the states that are stable or nearly so in a larger supercell, of 160 atoms whose images lie 13.9 Å apart, and corrected them likewise. That changed their energies by 0.00 eV at +1, +0.03 eV at 0, −0.02 eV at 0 with the electron trapped, +0.12 eV at −1, +0.21 eV at −2 and +0.31 eV at −3. The results include those changes, while the structures and the relaxation that follows a capture are the first cell's. Any other charge takes the change of the nearest one that was repeated without a trapped carrier. Counting from the valence-band top, the first cell alone gave (+1/−1) at 5.16 eV; (−1/−2) at 5.34 eV; (−2/−3) at 5.42 eV. Not all of that is settled. A still larger cell might move (−2/−3) by up to as much again, either way.", "At a charge of +1, it has 4 O at 1.78 to 2.02 Å. At a charge of −1, it has 6 O at 2.00 to 2.35 Å and 1 Sc at 2.40 Å. At a charge of −2, with one unpaired electron and 78% of the atoms' spin on four Sc, it has 6 O at 1.93 to 2.36 Å. At a charge of −3, it has 5 O at 1.91 to 2.29 Å.", "From its element at 0 K, whatever else that would form, it costs 0.13 eV less.", "The following capture's numbers are only for information, and aren't settled, since the energy of one of its two charges isn't. At a charge of −1 the defect can capture a hole from the valence-band top, which frees 5.20 eV. The atoms then move, by 1.7 amu^½ Å in mass-weighted distance, and give 0.79 eV to phonons, so the emission peaks at 4.41 eV. Of that relaxation, 0.20 eV is the correction for the cell's size, mostly for the ions' polarisation beyond it. The motion and its forces are only those within the cell. By the forces that set off that motion, the phonons' mean energy is 59 meV, and so the Huang–Rhys factor is 13. That makes the band 0.51 eV wide at half its height in the cold, and 0.56 eV at 300 K. The two states' parabolas cross 6.2 eV up, which is the classical barrier to capture without light. Any error in HSE06's gap passes into these energies. This capture is at the level (0/−1), 5.20 eV above the valence-band top and 0.49 eV below the conduction-band bottom. That isn't among the levels above, since the state at a charge of 0 misses being stable by 0.02 eV where it comes nearest. In that state, with one unpaired electron and 40% of the atoms' spin on one Sc, it has 6 O at 2.02 to 2.32 Å and 1 Sc at 2.39 Å.", "At a charge of −1 or −2 or −3 the defect has more electrons than its kind usually holds. The extra electrons may be trapped on the host's atoms beside it, and no run shows whether they would be lower if trapped far away.", "A charge more negative than 0 would be unusual for this defect, and isn't counted. Whether a charge more negative than +1 is stable isn't known, since that turns on an energy that this method can't give.", "These numbers aren't settled, and are only for information. With the Fermi level at the valence-band top, the formation energy came out at 1.80 eV at a charge of 0, 7.00 eV at −1, 12.42 eV at −2 and 17.95 eV at −3. Counted from the valence-band top, the runs put the level (+1/−1) at 5.22 eV, the level (−1/−2) at 5.42 eV and the level (−2/−3) at 5.52 eV.", "O₂ is taken as no richer than at 1000 K and 1 bar, and all else is at 0 K. With the Fermi level less than 3.45 eV above the valence-band top its energy is below zero, so it would form until it had pushed the Fermi level back.", "HSE06 often makes so wide a gap too narrow, by a few tenths of an eV or, in the widest, by over 2 eV, so levels may lie further from one edge or both than is given, and one just inside the true gap may be missed. The edges' error also passes into the formation energies of charged states, and of those with a shallow or localised carrier.", "The chemical potentials rest on energies at 0 K in r²SCAN, by our DFT code, of the elements, the host and any competing phases, each relaxed within its symmetry and searched for lower magnetic states in small cells. Those phases were picked from lists of known and predicted crystals by earlier calculations and learned potentials' estimates, so one may have been missed. Unmeasured cells that seem to be only the host with a little of the guest weren't counted.", "The potentials depend on a compound of which our lists have no measured structure. If it isn't really so stable, the defect would usually cost less.", "Between the charges +1 and −1 this Li's Bader charge changes by only 0.02 e, so the carriers that make that difference probably lie mostly on the host's atoms.", "Between the charges −1 and −2 this Li's Bader charge changes by only 0.01 e, so the carriers that make that difference probably lie mostly on the host's atoms.", "Between the charges −2 and −3 this Li's Bader charge changes by only 0.01 e, so the carriers that make that difference probably lie mostly on the host's atoms."], "on HSE06": ["Our DFT code then relaxed the perfect cell and six of the defect's structures in HSE06, on the same lattice. The perfect cell's atoms moved by up to 0.01 Å, which gained 0.01 eV, and the defect's structures were given the same moves beforehand. The valence-band top and the gap of 5.71 eV are HSE06's by our DFT code for the crystal's own cell, whose atoms were relaxed likewise, but on a k-mesh and with its symmetry kept. That widened the gap by 0.02 eV.", "The study in r²SCAN has these doubts. A charge more negative than 0 would be unusual for this defect, and isn't counted. Whether a charge more negative than +1 is stable isn't known, since that turns on an energy that this method can't give. The hybrid started only from its structures, so a level beside a charge of −1 isn't settled here either.", "At each structure's end our DFT code searched for a lower electronic state, with the net spin free. The atoms were held in that search, so it can miss a state that is lower only once they have moved. For the states that count it found none more than 0.03 eV lower.", "With r²SCAN, VASP also relaxed the states that are stable or nearly so in a larger supercell, of 160 atoms whose images lie 13.9 Å apart, and corrected them likewise. That changed their energies by 0.00 eV at +1, +0.03 eV at 0, +0.12 eV at −1, +0.21 eV at −2 and +0.31 eV at −3. HSE06 wasn't run in that cell, and its energies at those charges are given the same changes. A still larger cell might move a level by up to as much again, either way. Any other charge takes the change of the nearest one that was repeated without a trapped carrier. Where its own electron is spread and not trapped, that state takes the change of the one without it.", "As the Fermi level rises through the gap, the defect's charge seems to go from +1 to 0, then −1, then −2, then −3. (+1/0) lies 5.45 eV above the valence-band top and 0.27 eV below the conduction-band bottom. (0/−1) isn't settled, and came out 5.46 eV above the valence-band top and 0.25 eV below the conduction-band bottom. (−1/−2) isn't settled, and came out 5.61 eV above the valence-band top and 0.10 eV below the conduction-band bottom. (−2/−3) isn't settled, and came out 5.64 eV above the valence-band top and 0.07 eV below the conduction-band bottom.", "Counting from the valence-band top, the study from r²SCAN's energies, in HSE06's gap of 5.69 eV on r²SCAN's structure, has (+1/−1) at 5.22 eV; (−1/−2) at 5.42 eV; (−2/−3) at 5.52 eV. Not all of that study's levels are settled.", "At a charge of +1, it has 4 O at 1.78 to 2.02 Å. At a charge of 0, with one unpaired electron and 71% of the atoms' spin on four Sc, it has 4 O at 1.76 to 2.06 Å. At a charge of −1, it has 6 O at 2.01 to 2.36 Å and 1 Sc at 2.40 Å. At a charge of −2, with one unpaired electron and 70% of the atoms' spin on four Sc, it has 5 O at 1.93 to 2.33 Å. At a charge of −3, it has 5 O at 1.90 to 2.30 Å.", "The defect's own relaxation in HSE06 gained 0.01 eV at +1, 0.03 eV at 0, 0.02 eV at −1, 0.03 eV at −2 and 0.03 eV at −3.", "At a charge of 0 the defect can capture a hole from the valence-band top, which frees 5.45 eV. The atoms then move, by 2.1 amu^½ Å in mass-weighted distance, and give 1.18 eV to phonons, so the emission peaks at 4.26 eV. Of that relaxation, 0.26 eV is the correction for the cell's size, mostly for the ions' polarisation beyond it. The motion and its forces are only those within the cell. By the forces that set off that motion, the phonons' mean energy is 61 meV, and so the Huang–Rhys factor is 19. That makes the band 0.63 eV wide at half its height in the cold, and 0.70 eV at 300 K. The two states' parabolas cross 3.8 eV up, which is the classical barrier to capture without light. Any error in HSE06's gap passes into these energies. Stiff modes rule the phonons' mean energy, so the Huang–Rhys factor is a lower bound. This hybrid's light, as it's calculated here, wasn't checked against measurement.", "That near the conduction-band bottom, and at so high a charge, (−1/−2) and (−2/−3) may not lie in the gap at all, given the error of the correction for the cell's size. At a charge of −1 or −2 or −3 the defect has more electrons than its kind usually holds. The extra electrons may be trapped on the host's atoms beside it, and no run shows whether they would be lower if trapped far away.", "HSE06 often makes so wide a gap too narrow, by a few tenths of an eV or, in the widest, by over 2 eV, so levels may lie further from one edge or both than is given, and one just inside the true gap may be missed."], "on DD-RSH-CAM": ["Our DFT code then relaxed the perfect cell and six of the defect's structures in DD-RSH-CAM, on the same lattice. The perfect cell's atoms moved by up to 0.01 Å, which gained 0.05 eV, and the defect's structures were given the same moves beforehand. The valence-band top and the gap of 7.28 eV are DD-RSH-CAM's by our DFT code for the crystal's own cell, whose atoms were relaxed likewise, but on a k-mesh and with its symmetry kept. That widened the gap by 0.05 eV. DD-RSH-CAM's share of exact exchange falls from 100% at short range to 24% at long range, which is the inverse of the crystal's electronic permittivity, and is half way between at 0.3 Å.", "The study in r²SCAN has these doubts. A charge more negative than 0 would be unusual for this defect, and isn't counted. Whether a charge more negative than +1 is stable isn't known, since that turns on an energy that this method can't give. The hybrid started only from its structures, so a level beside a charge of −1 isn't settled here either.", "At each structure's end our DFT code searched for a lower electronic state, with the net spin free. The atoms were held in that search, so it can miss a state that is lower only once they have moved. For the states that count it found none more than 0.03 eV lower.", "With r²SCAN, VASP also relaxed the states that are stable or nearly so in a larger supercell, of 160 atoms whose images lie 13.9 Å apart, and corrected them likewise. That changed their energies by 0.00 eV at +1, +0.03 eV at 0, +0.12 eV at −1, +0.21 eV at −2 and +0.31 eV at −3. DD-RSH-CAM wasn't run in that cell, and its energies at those charges are given the same changes. A still larger cell might move a level by up to as much again, either way. Any other charge takes the change of the nearest one that was repeated without a trapped carrier. Where its own electron is spread and not trapped, that state takes the change of the one without it.", "As the Fermi level rises through the gap, the defect's charge seems to go from +1 to 0, then −1, then −2, then −3. (+1/0) lies 6.44 eV above the valence-band top and 0.84 eV below the conduction-band bottom. (0/−1) isn't settled, and came out 6.56 eV above the valence-band top and 0.72 eV below the conduction-band bottom. (−1/−2) isn't settled, and came out 6.60 eV above the valence-band top and 0.68 eV below the conduction-band bottom. (−2/−3) isn't settled, and came out 6.61 eV above the valence-band top and 0.66 eV below the conduction-band bottom.", "Counting from the valence-band top, the study from r²SCAN's energies, in HSE06's gap of 5.7 eV, has (+1/−1) at 5.22 eV; (−1/−2) at 5.42 eV; (−2/−3) at 5.52 eV. That puts (+1/−1) 0.47 eV, (−1/−2) 0.27 eV and (−2/−3) 0.17 eV below HSE06's conduction-band bottom. Not all of that study's levels are settled.", "At a charge of +1, it has 4 O at 1.76 to 2.01 Å. At a charge of 0, with one unpaired electron and 70% of the atoms' spin on four Sc, it has 4 O at 1.76 to 2.05 Å. At a charge of −1, it has 6 O at 2.01 to 2.37 Å and 1 Sc at 2.39 Å. At a charge of −2, with one unpaired electron and 69% of the atoms' spin on four Sc, it has 5 O at 1.93 to 2.34 Å. At a charge of −3, it has 4 O at 1.89 to 2.24 Å.", "The defect's own relaxation in DD-RSH-CAM gained 0.02 eV at +1, 0.07 eV at 0, 0.05 eV at −1, 0.06 eV at −2 and 0.07 eV at −3.", "At a charge of 0 the defect can capture a hole from the valence-band top, which frees 6.44 eV. The atoms then move, by 2.1 amu^½ Å in mass-weighted distance, and give 1.33 eV to phonons, so the emission peaks at 5.11 eV. Of that relaxation, 0.26 eV is the correction for the cell's size, mostly for the ions' polarisation beyond it. The motion and its forces are only those within the cell. By the forces that set off that motion, the phonons' mean energy is 63 meV, and so the Huang–Rhys factor is 21. That makes the band 0.68 eV wide at half its height in the cold, and 0.74 eV at 300 K. The two states' parabolas cross 4.9 eV up, which is the classical barrier to capture without light. Any error in DD-RSH-CAM's gap passes into these energies. Stiff modes rule the phonons' mean energy, so the Huang–Rhys factor is a lower bound. This hybrid's light, as it's calculated here, wasn't checked against measurement.", "At a charge of −1 or −2 or −3 the defect has more electrons than its kind usually holds. The extra electrons may be trapped on the host's atoms beside it, and no run shows whether they would be lower if trapped far away.", "In our tests on oxides of Zn, Cd or main-group metals, DD-RSH-CAM's gap was usually wider than the measured one, in nine of them by 0.7 eV on average. So this gap may be too wide, and levels may lie nearer one edge or both than is given."]}, "run_times": ["HSE06 single point, with a search for lower states, in our DFT code, 2 runs (80 to 81 atoms): 227 to 394 s each on 8 vCPUs (AMD EPYC, Intel Xeon).", "HSE06 relaxation, with a search for lower states, in our DFT code, 7 runs (80 to 81 atoms): 587 to 2,068 s each on 8 vCPUs (AMD EPYC, Intel Xeon).", "HSE06 band edges of the host in our DFT code (40 atoms): 44 s on 16 vCPUs (AMD EPYC).", "HSE06 relaxation of the host's own cell in our DFT code (40 atoms): 368 s on 8 vCPUs (Intel Xeon).", "HSE06 band edges of the host in our DFT code (40 atoms): 79 s on 8 vCPUs (AMD EPYC).", "DD-RSH-CAM single point, with a search for lower states, in our DFT code, 2 runs (80 to 81 atoms): 443 to 882 s each on 8 vCPUs (Intel Xeon).", "DD-RSH-CAM relaxation, with a search for lower states, in our DFT code, 7 runs (80 to 81 atoms): 429 to 3,258 s each on 8 vCPUs (AMD EPYC, Intel Xeon).", "DD-RSH-CAM band edges of the host in our DFT code, 2 runs (40 atoms): 67 to 193 s each on 16 vCPUs (AMD EPYC, Intel Xeon).", "DD-RSH-CAM relaxation of the host's own cell in our DFT code (40 atoms): 847 s on 8 vCPUs (Intel Xeon).", "HSE06 single point of a reference in our DFT code (1 atoms): 10 s on 8 vCPUs (AMD EPYC).", "r²SCAN single point, with a search for lower states, in our DFT code, 5 runs (80 to 81 atoms): 64 to 411 s each on 8 vCPUs (AMD EPYC, Intel Xeon).", "r²SCAN single point of a reference in our DFT code (1 atoms): 3 s on 8 vCPUs (AMD EPYC).", "G₀W₀ of the host in our DFT code (40 atoms): 17 s on 16 vCPUs (AMD EPYC).", "G₀W₀ of a doped supercell in our DFT code (81 atoms): 209 s on 16 vCPUs (Intel Xeon)."]}